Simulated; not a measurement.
{"what": "the Si 2p and N 1s XPS lines at a defect", "defect": "a vacancy of O", "place": "2.8 Å into the amorphous Si₂N₂O from interface 2, Si(001) under Si₂N₂O", "stack": "Si₂N₂O on Si(001)", "series": ["XPS lines: the O vacancy in a stack of Si₂N₂O on Si(001), by its depth at interface 2, Si(001) under Si₂N₂O"], "model": "The clean cell has 244 atoms and is 11.5 × 11.5 Å in the plane. It repeats 18 Å of Si and 10 Å of amorphous Si₂N₂O, with no vacuum. In the plane the Si has r²SCAN's lattice constant (a = 5.444 Å). The film is one small, fully bonded network of about 2.9 g/cm³, which stands in for the glass. The channel's atoms with one, two and three bonds to O or N number 2, 6 and 1 at interface 1, and 2, 6 and 1 at interface 2. The cell is one of 48 networks that were annealed by switching bonds under a model of springs, with eight H atoms on chosen sorts of site. The learned potential PET-MAD relaxed the lowest, and r²SCAN chose among eight for a low energy, a clean gap, a small field in the channel and a usual density. The first choice broke bonds as it aged, and this is a later one. The cell was aged until 47 anneals and pushes with PET-MAD proposed nothing that r²SCAN put 0.01 eV lower. r²SCAN then relaxed its atoms and its period. A real interface has many local structures, and this is only one.", "method": "XPS binding energies by ΔSCF in VASP 6.6.1, with plane waves to 420 eV and PAW potentials, in the screened hybrid HSE06, the meta-GGA r²SCAN and the GGA PBEsol, each self-consistent. A binding energy is the total energy with one core electron taken from one atom, less the ground state's, with the atoms held. The valence electrons relax about the hole. The hole is spherical and has no spin, and the other core electrons are frozen, so there are no multiplets, spin–orbit splittings, satellites or widths. The structures were relaxed beforehand in our DFT code's HSE06. The runs have the one k-point (¼, ¼, ¼). The electron leaves the cell, and the hole's periodic images are removed by this study's own solution of Komsa and Pasquarello's model, with the layers' calculated optical permittivities. That leaves a lone hole at its nearest interface, with the thick layer on each side going on for ever, and with any layer of under 8.5 Å between them as it is. No layer has free carriers. The defect has the lowest form that a search found near its site, from starts that were built by rule or proposed by learned potentials. It's named as it was built, and its bonds show what it became. Only a few of the added and near atoms have a hole. Most near ones were picked for a bond to an added atom or for the largest change of their potential in our DFT code, so they aren't typical. Each charge has the spin that a search for lower electronic states found in our DFT code, and keeps it with the hole. Of the charges that stayed at the defect, those given are up to three that HSE06 has lowest as the Fermi level crosses the gap of Si, with the one at its top, and the neutral one of a bare O vacancy. None under −4 was tried, and those over +4 only for some impurities and added protons. The defect's own images are removed by that model too, with static permittivities, and its cell is lined up with the clean stack at the far atoms. The PAW files are H, N, O and Si_GW. VASP's warning from BRMIX comes once, as a charged cell's run starts from neutral atoms' densities, and is harmless there. Where mixing didn't settle, a run went on by direct minimisation, and any error from FEXCP is that first try's.", "known_errors": "Against measurements, this study's HSE06 values (r²SCAN's at metals) were off on average by 0.32 eV (28.4%) in 55 shifts of atoms at interfaces or defects (with the right sign in 50 of the 51 of 0.3 eV or more), 0.33 eV (12.1%) in 16 shifts between layers (with the right sign in 16 of the 16 of 0.3 eV or more) and 0.42 eV (42% of a typical shift of 1 eV) in 38 lines counted from another element's or from a metal's Fermi level. Our marks are 25% with nine right signs in ten for each of the first two groups, and 0.5 eV for the third. By those, the first misses. Without GeO₂'s values, whose miss led us to change Ge's PAW file, the first group was 0.29 eV (26.6%) off, and the first misses. 49 more measured values have no calculated one. A measured peak's assignment to a bonding is itself often inferred, and some were measured on another shell, as Ga's and Ge's 3d. Of the shifts in the first two groups, Si's 36 were 0.20 eV (10.8%) off. As a test of the frozen core, HSE06's shifts between gas molecules were set against all-electron ΔSCF in PySCF: Si 2p was, on average over 5 shifts, 0.26 eV (12%) too large; N 1s was, on average over 5 shifts, 0.07 eV (2%) off. In r²SCAN, a cell of twice the area moved six shifts in three clean stacks by up to 0.04 eV (4% of a shift of 1 eV), and a 4 × 4 mesh of k-points by up to 0.01. A shift between two layers includes this model's interface dipole. Its error can only be judged from the band offsets, which have the functional's own error too. Over this study's defects the size checks average 0.02, 0.03 and 0.07 eV at charges 0, ±1 and ±2 (about 9, 3 and 6% of the initial-state changes), though far-reaching forms have none. At ±3 and ±4, where few have one, the correction for the defect's images averages 0.4 eV (25%). No higher charge has one, so those are the least sure. ", "notes": ["No value is given where the far atoms' levels don't move as a lone hole would move them, so that its images can't be removed. That is so in r²SCAN and PBEsol for Si203 in charge +2."], "conventions": "A shift is positive where the binding energy is higher, and counts from a layer's mean line in the clean stack: Si 2p from that of the Si and N 1s from that of the amorphous Si₂N₂O. A mean line is that of the layer's regular inner atoms, with their mean initial state and the mean screening of up to three of them. A shift's initial-state part is that of the core's Kohn–Sham level in the ground state, and its final-state part is the rest, which comes from how the hole is screened. Each binding energy is calculated as a difference from the same line in a gas, and put on an absolute scale by the measured Si 2p at 107.3 eV in SiH₄ (as given in Ozaki, arXiv:1607.05544, 2016) and N 1s at 405.56 eV in NH₃ (as given in Huang, J. Chem. Theory Comput., 20, 7990, 2024). A shift uses no measured value. The valence edge of Si is its bulk's, at the layer's middle in the clean stack, in each functional's own bands, and a crystal's includes spin–orbit coupling. Its distance from this cell's last filled level is our DFT code's, with r²SCAN's for PBEsol. A measurement from the Fermi level is higher by that level's height over the edge. An IAO charge is an atom's charge in our DFT code's intrinsic atomic orbitals, in HSE06, without the hole. Atoms keep their numbers in the clean stack. A depth counts from the plane that divides two layers, which an interface's own atoms can lie on either side of. Both interfaces are Si(001) under Si₂N₂O. Added atoms follow the last. A change is an atom's binding energy with the defect, less its own in the clean stack. Places in Å count from the defect's centre, with z across the layers. A size check is what a cell of twice the area, relaxed again, would add to a line's initial-state part, going by the potential at that atom in our DFT code's HSE06. The values don't include it.", "mean_lines_of_the_clean_stack": [{"line": "Si 2p", "layer": "Si", "inner_atoms": 81, "of_which_a_hole_counts_in_the_mean": 1, "shift_eV": "the zero", "Si 2p binding energy from the valence edge of Si, eV": {"HSE06": 99.16, "r²SCAN": 99.3, "PBEsol": 99.62}, "standard_deviation_of_their_initial_state_shifts_in_PBEsol_eV": 0.12, "slope_of_the_layer's_initial_state_shifts_along_z_in_PBEsol_eV_per_nm": -0.03, "part of the line that is screening by the other layers, in the continuum model, eV": 0.02}, {"line": "Si 2p", "layer": "amorphous Si₂N₂O", "inner_atoms": 18, "of_which_a_hole_counts_in_the_mean": 3, "shift_eV": {"HSE06": 2.82, "r²SCAN": 2.94, "PBEsol": 2.61}, "Si 2p binding energy from the valence edge of Si, eV": {"HSE06": 101.98, "r²SCAN": 102.24, "PBEsol": 102.23}, "standard_deviation_of_their_initial_state_shifts_in_PBEsol_eV": 0.3, "slope_of_the_layer's_initial_state_shifts_along_z_in_PBEsol_eV_per_nm": 0.22, "part of the line that is screening by the other layers, in the continuum model, eV": -0.16}, {"line": "N 1s", "layer": "amorphous Si₂N₂O", "inner_atoms": 17, "of_which_a_hole_counts_in_the_mean": 3, "shift_eV": "the zero", "N 1s binding energy from the valence edge of Si, eV": {"HSE06": 397.24, "r²SCAN": 397.48, "PBEsol": 397.77}, "standard_deviation_of_their_initial_state_shifts_in_PBEsol_eV": 0.35, "slope_of_the_layer's_initial_state_shifts_along_z_in_PBEsol_eV_per_nm": 0.22, "part of the line that is screening by the other layers, in the continuum model, eV": -0.17}], "the_same_atoms_in_the_clean_stack": [{"atom": "Si203", "place": "1.4 Å into the amorphous Si₂N₂O from interface 2", "bonds_angstrom": {"O238": 1.588, "O241": 1.642, "N124": 1.699, "N147": 1.728}, "iao_charge": 1.64, "Si 2p shift, eV": {"HSE06": 2.88, "r²SCAN": 2.98, "PBEsol": 2.63}, "parts_of_PBEsol's_shift_eV": {"initial_state": 1.12, "final_state": 1.51}}, {"atom": "Si204", "place": "3.4 Å into the amorphous Si₂N₂O from interface 2", "bonds_angstrom": {"O230": 1.606, "O241": 1.619, "O234": 1.632, "N125": 1.674}, "iao_charge": 1.71, "Si 2p shift, eV": {"HSE06": 3.22, "r²SCAN": 3.34, "PBEsol": 2.98}, "parts_of_PBEsol's_shift_eV": {"initial_state": 1.16, "final_state": 1.82}}, {"atom": "N169", "place": "4.6 Å into the amorphous Si₂N₂O from interface 1", "bonds_angstrom": {"H170": 1.019, "Si183": 1.743, "Si206": 1.745}, "bond_angles_degrees": [104, 107, 148], "iao_charge": -1.03, "N 1s shift, eV": {"HSE06": 0.6, "r²SCAN": 0.62, "PBEsol": 0.56}, "parts_of_PBEsol's_shift_eV": {"initial_state": 0.26, "final_state": 0.3}}], "with_the_defect": [{"charge": "+2", "net_spin_moment_mu_B": 0, "Fermi levels at which our DFT code's HSE06 has it lowest of the charges that stayed at the defect, in eV over the valence edge of Si where that layer comes nearest, in a gap of 1.13 eV": [0.0, 0.32], "place": "2.8 Å into the amorphous Si₂N₂O from interface 2", "new_bonds_angstrom": {"N169–Si204": 1.83}, "atoms_with_a_hole": [{"atom": "Si203", "which": "2.6 Å from the defect's centre", "place": "0.6 Å into the amorphous Si₂N₂O from interface 2", "bonds_angstrom": {"O238": 1.606, "N124": 1.648, "N147": 1.704}, "bond_angles_degrees": [112, 113, 120], "iao_charge": 1.45, "Si 2p shift, eV": {"HSE06": 3.01}, "change_eV": {"HSE06": 0.13}, "size_check_eV": 0.0}, {"atom": "Si204", "which": "2.8 Å from the defect's centre", "place": "3.9 Å into the amorphous Si₂N₂O from interface 2", "bonds_angstrom": {"O234": 1.594, "O230": 1.598, "N125": 1.648, "N169": 1.829}, "iao_charge": 1.67, "Si 2p shift, eV": {"HSE06": 4.26, "r²SCAN": 4.33, "PBEsol": 3.9}, "parts_of_PBEsol's_shift_eV": {"initial_state": 2.15, "final_state": 1.75}, "change_eV": {"HSE06": 1.04, "r²SCAN": 1.0, "PBEsol": 0.93}, "parts_of_PBEsol's_change_eV": {"initial_state": 0.99, "final_state": -0.06}, "size_check_eV": 0.08}, {"atom": "N169", "which": "4.6 Å from the defect's centre", "place": "4.7 Å into the amorphous Si₂N₂O from interface 1", "bonds_angstrom": {"H170": 1.034, "Si204": 1.829, "Si183": 1.914, "Si206": 1.929}, "iao_charge": -0.94, "N 1s shift, eV": {"HSE06": 3.12, "r²SCAN": 3.07, "PBEsol": 2.85}, "parts_of_PBEsol's_shift_eV": {"initial_state": 2.79, "final_state": 0.06}, "change_eV": {"HSE06": 2.53, "r²SCAN": 2.45, "PBEsol": 2.3}, "parts_of_PBEsol's_change_eV": {"initial_state": 2.52, "final_state": -0.22}, "size_check_eV": 0.09}], "near_atoms_angstrom": {"O230": [1.15, 1.37, -1.1], "O238": [-0.69, -0.17, 2.1], "Si203": [0.39, -1.36, 2.2], "N147": [0.37, -2.6, 1.03], "Si205": [2.5, 1.31, -0.24], "Si204": [0.16, 2.63, -1.07], "H168": [-0.51, -2.0, -1.97], "N125": [-1.24, 2.17, -1.81], "N143": [-3.0, -0.16, -0.85], "N163": [3.22, -0.23, -0.06], "O244": [2.2, 2.1, 1.14], "N124": [1.91, -0.82, 2.5], "H178": [1.08, -0.12, -3.07], "O234": [0.0, 3.27, 0.38], "Si212": [-2.76, 1.51, -1.27], "Si179": [-2.65, -1.89, -0.97], "N167": [-1.38, -2.5, -1.89], "N169": [0.54, 3.87, -2.37]}, "PBEsol's initial-state changes of the near atoms' lines, with no hole, eV": {"O230 1s": 1.2, "O238 1s": 1.28, "Si203 2p": 1.0, "N147 1s": 1.14, "Si205 2p": 0.77, "Si204 2p": 0.99, "N125 1s": 0.68, "N143 1s": 0.64, "N163 1s": 0.7, "O244 1s": 0.61, "N124 1s": 0.88, "O234 1s": 1.05, "Si212 2p": 0.73, "Si179 2p": 0.55, "N167 1s": 0.59}}, {"charge": "0", "net_spin_moment_mu_B": 0, "Fermi levels at which our DFT code's HSE06 has it lowest of the charges that stayed at the defect, in eV over the valence edge of Si where that layer comes nearest, in a gap of 1.13 eV": [0.32, 1.13], "place": "2.8 Å into the amorphous Si₂N₂O from interface 2", "new_bonds_angstrom": {"Si203–Si204": 2.59}, "atoms_with_a_hole": [{"atom": "Si203", "which": "1.4 Å from the defect's centre", "place": "1.6 Å into the amorphous Si₂N₂O from interface 2", "bonds_angstrom": {"O238": 1.599, "N124": 1.723, "N147": 1.762, "Si204": 2.591}, "iao_charge": 1.23, "Si 2p shift, eV": {"HSE06": 2.43, "r²SCAN": 2.45, "PBEsol": 2.18}, "parts_of_PBEsol's_shift_eV": {"initial_state": 1.17, "final_state": 1.01}, "change_eV": {"HSE06": -0.45, "r²SCAN": -0.53, "PBEsol": -0.45}, "parts_of_PBEsol's_change_eV": {"initial_state": 0.05, "final_state": -0.5}, "size_check_eV": 0.01}, {"atom": "Si204", "which": "1.3 Å from the defect's centre", "place": "3.3 Å into the amorphous Si₂N₂O from interface 2", "bonds_angstrom": {"O230": 1.621, "O234": 1.657, "N125": 1.725, "Si203": 2.591}, "iao_charge": 1.23, "Si 2p shift, eV": {"HSE06": 2.49, "r²SCAN": 2.52, "PBEsol": 2.24}, "parts_of_PBEsol's_shift_eV": {"initial_state": 1.12, "final_state": 1.12}, "change_eV": {"HSE06": -0.74, "r²SCAN": -0.82, "PBEsol": -0.73}, "parts_of_PBEsol's_change_eV": {"initial_state": -0.05, "final_state": -0.68}, "size_check_eV": 0.01}, {"atom": "N169", "which": "4.6 Å from the defect's centre", "place": "4.6 Å into the amorphous Si₂N₂O from interface 1", "bonds_angstrom": {"H170": 1.017, "Si206": 1.746, "Si183": 1.748}, "bond_angles_degrees": [104, 108, 148], "iao_charge": -1.02, "N 1s shift, eV": {"HSE06": 0.58, "r²SCAN": 0.61, "PBEsol": 0.53}, "parts_of_PBEsol's_shift_eV": {"initial_state": 0.28, "final_state": 0.25}, "change_eV": {"HSE06": -0.02, "r²SCAN": -0.01, "PBEsol": -0.03}, "parts_of_PBEsol's_change_eV": {"initial_state": 0.01, "final_state": -0.04}, "size_check_eV": 0.0}], "near_atoms_angstrom": {"Si204": [-0.06, 1.25, -0.45], "Si203": [0.33, -0.69, 1.22], "O230": [1.34, 1.32, -1.28], "O238": [-0.81, -0.18, 2.23], "N147": [0.32, -2.4, 0.8], "O234": [-0.11, 2.55, 0.56], "N125": [-1.13, 1.77, -1.7], "H168": [-0.56, -1.94, -1.95], "N124": [1.81, -0.54, 2.09], "Si205": [2.65, 1.42, -0.39], "N143": [-3.08, -0.19, -0.8], "Si212": [-2.76, 1.46, -1.24], "N163": [3.36, -0.14, -0.21], "H178": [1.14, -0.07, -3.17], "N167": [-1.42, -2.46, -1.9], "O244": [2.39, 2.24, 0.99], "Si179": [-2.73, -1.9, -0.99], "N169": [0.69, 3.86, -2.45]}, "PBEsol's initial-state changes of the near atoms' lines, with no hole, eV": {"Si204 2p": -0.05, "Si203 2p": 0.05, "O230 1s": 0.0, "O238 1s": 0.14, "N147 1s": 0.18, "O234 1s": -0.09, "N125 1s": -0.02, "N124 1s": 0.11, "Si205 2p": -0.04, "N143 1s": 0.0, "Si212 2p": -0.17, "N163 1s": -0.12, "N167 1s": 0.04, "O244 1s": 0.0, "Si179 2p": -0.02}}], "agreement_of_the_functionals_on_the_changes": {"margin": 0.1, "all methods": {"on_each_atom's_sign": {"agree": 4, "disagree": 0, "too_close_to_tell": 1}, "on_each_pair's_order": {"agree": 10, "disagree": 0}}, "r²SCAN against HSE06": {"on_each_atom's_sign": {"agree": 4, "disagree": 0, "too_close_to_tell": 1}, "on_each_pair's_order": {"agree": 10, "disagree": 0}, "mean_difference": -0.054, "mean_absolute_difference_as_percent_of_the_mean_size": 6.1, "mean_absolute_difference_in_changes_between_atoms_as_percent_of_their_mean_size": 2.7}, "PBEsol against HSE06": {"on_each_atom's_sign": {"agree": 4, "disagree": 0, "too_close_to_tell": 1}, "on_each_pair's_order": {"agree": 10, "disagree": 0}, "mean_difference": -0.068, "mean_absolute_difference_as_percent_of_the_mean_size": 7.5, "mean_absolute_difference_in_changes_between_atoms_as_percent_of_their_mean_size": 7.3}}, "median minutes for one hole on 32 CPUs, with each functional starting from the last one's orbitals": {"PBEsol": 3.0, "r²SCAN": 4.2, "HSE06": 18.2}, "run_times": ["single points of the ground state in VASP, in PBEsol, then r²SCAN, then HSE06, 3 runs (243 to 244 atoms): 1,640 to 2,031 s each on 32 vCPUs (AMD EPYC).", "single points with a core hole in VASP, in PBEsol, then r²SCAN, then HSE06, 16 runs (243 to 244 atoms): 1,027 to 4,485 s each on 32 vCPUs (AMD EPYC, Intel Xeon)."]}